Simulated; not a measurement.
{"formula": "Na2BeSiO4", "space_group": "P2_1/c", "property": "point defect", "of": {"defect": "Al on Si's site"}, "method": {"name": "r²SCAN supercell at one k-point, searched from several starting structures in PBEsol, corrected for its size, and set against HSE06's band edges", "program": "VASP 6.6.1, with our DFT code for the band edges and the permittivity, and pydefect 0.10.1 for the correction", "known_error": "Twenty-four acceptors' levels were 0.26 eV from measured ones on average, and mostly too deep; formation energies were 0.5 eV off for Schottky and Frenkel pairs, nearly all in halides, and a like calculation of neutral oxygen vacancies was 0.8 eV off."}, "notes": ["Charges from +1 to −1 were calculated, in a supercell of 128 atoms whose images lie 12.1 Å apart. There, at one mean-value k-point, away from Γ, VASP relaxed eleven defect structures with PBEsol, and then, with r²SCAN, the best at each charge that the defect held. A relaxation stops, often at its first step in the second functional, once it is predicted to gain under 4 meV more in the first or 8 meV in the second, and that gain is counted. One that runs out of steps may have up to 50 meV left. The size correction (after Kumagai and Oba) uses a static permittivity of 4.8 to 7.7 by axis.", "This Al has no valence electron left to give once the defect's charge is −1, so at +1 the further holes are on the host's atoms. Only the nearest neighbours are listed, so longer bonds may be left out. HSE06 often makes so wide a gap too narrow, by a few tenths of an eV or, in the widest, by over 2 eV, so levels may lie further from one edge or both than is given, and one just inside the true gap may be missed. The edges' error also passes into the formation energies of charged states, and of those with a shallow or localised carrier.", "The remaining notes are on the crystal's structure and ground state.", "The gap in r²SCAN is typically 20 to 30% too narrow, by our tests."], "caution": "Some of these results are doubtful; see the notes after them.", "structure": {"cell": {"a": 7.023, "b": 4.938, "c": 9.896, "beta": 90.03}, "sites": [["Na", "4e", 0.0015, 0.2097, 0.1102], ["Na", "4e", 0.2642, 0.6837, 0.1397], ["Be", "4e", 0.499, 0.6582, 0.412], ["Si", "4e", 0.278, 0.156, 0.3419], ["O", "4e", 0.0605, 0.2354, 0.3756], ["O", "4e", 0.3143, 0.6635, 0.8787], ["O", "4e", 0.3174, 0.207, 0.1807], ["O", "4e", 0.4385, 0.168, 0.9254]], "relaxed_in": "r²SCAN", "starting_structure": "a calculated one from the Materials Project"}, "values": {"host_band_gap_eV": 6.53, "stable_charges": [0, -1], "further_charges_may_be_stable": true, "transition_levels": [{"charges": "0/-1", "above_valence_band_eV": 1.57, "below_conduction_band_eV": 4.95}], "formation_energy_with_fermi_level_at_valence_band_top_eV": {"0": 1.89, "-1": 3.47}, "formation_energy_with_fermi_level_in_mid_gap_eV": 0.2, "growth_for_these_energies": {"favours_the_defect": "most", "chemical_potentials_from_elements_at_0_K_eV": {"Al": -7.1, "Si": -8.26}, "in_equilibrium_with": ["O₂ gas at 1000 K and 1 bar", "solid BeO from the Materials Project", "solid NaAlO₂ from the Materials Project", "solid Na₄SiO₄ from the Materials Project"]}, "unpaired_electrons": {"0": 1, "-1": 0}, "capture_of_a_carrier": {"charge_before": 0, "captures": "electron", "zero_phonon_line_eV": 4.95, "relaxation_energy_eV": 0.94, "mean_phonon_energy_meV": 77, "huang_rhys_factor": 12.2, "classical_barrier_to_nonradiative_capture_eV": 4.27, "emission_peak_if_radiative_eV": 4.01, "emission_width_at_300_K_eV": 0.67}}, "ground_state": {"method": "r²SCAN", "program": "our DFT code", "energy_above_hull_meV_per_atom": 0, "magnetic_order": "none"}, "notes_on_the_results": {"notes": ["Aligned by the mean electrostatic potential, HSE06's valence-band top lies 0.83 eV below r²SCAN's, and its conduction-band bottom 0.20 eV above r²SCAN's, whose gap is 5.49 eV with the supercell's settings. Unless it is said below, a deep level stays put while those edges move, so its depth changes by that edge's shift.", "At a charge of −1, it has 4 O at 1.74 to 1.76 Å, where Si had 4 O at 1.61 to 1.65 Å. At a charge of 0, with one unpaired electron and 52% of the atoms' spin on one O, it has 4 O at 1.72 to 1.77 Å, where Si had 4 O at 1.61 to 1.65 Å. At a charge of +1, it has 4 O at 1.68 to 1.80 Å, where Si had 4 O at 1.61 to 1.65 Å, and one O atom has moved 1.0 Å off its site, and two O have formed a bond of 1.57 Å.", "At a charge of 0 the defect can capture an electron from the conduction-band bottom, which frees 4.95 eV. The atoms then move, by 1.8 amu^½ Å in mass-weighted distance, and give 0.94 eV to phonons, so the emission peaks at 4.01 eV. Of that relaxation, 0.42 eV is the correction for the cell's size, mostly for the ions' polarisation beyond it. The motion and its forces are only those within the cell. By the forces that set off that motion, the phonons' mean energy is 77 meV, and so the Huang–Rhys factor is 12. That makes the band 0.63 eV wide at half its height in the cold, and 0.67 eV at 300 K. The two states' parabolas cross 4.3 eV up, which is the classical barrier to capture without light. Any error in HSE06's gap passes into these energies. Stiff modes rule the phonons' mean energy, so the Huang–Rhys factor is a lower bound. In our tests in GaN, this method's emission peaks were 0.15 to 0.9 eV too low.", "At a charge of +1, but for the move of the valence-band top to HSE06's, holes are bound hardly more deeply than in the perfect crystal, if at all, and may lie on the host. So that charge isn't counted. Whether a charge more positive than 0 is stable isn't known, since that turns on an energy that this method can't give.", "These numbers aren't settled, and are only for information. With the Fermi level at the valence-band top, the formation energy came out at 1.85 eV at a charge of +1. Counted from the valence-band top, the runs put the level (+1/0) at 0.04 eV.", "O₂ is taken as no richer than at 1000 K and 1 bar, and all else is at 0 K. With the Fermi level less than 3.06 eV below the conduction-band bottom its energy is below zero, so it would form until it had pushed the Fermi level back."]}, "run_times": {"this_property": ["Our DFT code, r²SCAN single point (32 atoms, 32 k-points): 15 s on 4 vCPUs (Intel Xeon 6975P-C).", "Our DFT code, HSE06 single point with band energies (32 atoms, 18 k-points, bands at 1 k-point): 2.2 min on 16 vCPUs (Intel Xeon).", "Our DFT code, r²SCAN single point with band energies (32 atoms, 72 k-points, bands at 4 k-points): 41 s on 4 vCPUs (Intel Xeon Platinum 8488C).", "Our DFT code, r²SCAN DFPT Γ-point phonons, permittivity and Born charges with their ground state (32 atoms, 32 k-points, further k-points of its own for the field's response): 40 s on 16 vCPUs (AMD EPYC).", "pydefect, finite-size charge corrections, 12 runs: 2 to 3 s each on 4 vCPUs (AMD EPYC), summing to 25 s.", "Its runs, timed or not, include those on the perfect crystal, and any on an element, but not those behind its hull of competing phases."]}}